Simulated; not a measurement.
{"formula": "Sr5ZrTi4O15", "space_group": "R-3m", "property": "relaxed structure and formation energy", "method": {"name": "r²SCAN", "program": "dft", "known_error": "On oxides and halides in our tests, it missed measured formation enthalpies by 0.07 eV per atom and volumes by 1% on average. Its competing phases and elements may have used any of our builds. Put on one zero, their energies agreed within 0.13 meV per atom in nine of ten, but about one magnetic run in fifty ended in another state."}, "notes": ["A learned potential took the relaxation's first steps, and DFT finished it. No distortion of lower symmetry was looked for, except any that an order of spins or orbitals brings, so the crystal may be unstable against one.", "The hull is built from a list of measured and predicted phases of these elements, in the same method. Most of those were relaxed by a learned potential and then loosely by DFT, which in a few left the potential's cell as it was.", "In our tests the cohesive energies of 22 transition metals missed by 0.4 eV per atom on average, and a compound carries its elements' errors in proportion.", "A label such as Sr1 counts that element's sites, in the structure's order.", "The relaxed crystal is itself among the listed phases, one from the Materials Project.", "The gap in r²SCAN is typically 20 to 30% too narrow, by our tests."], "caution": "Some of these results are doubtful; see the notes after them.", "structure": {"cell": {"a": 5.588, "c": 34.314}, "sites": [["Sr", "3a", 0, 0, 0], ["Sr", "6c", 0, 0, 0.2027], ["Sr", "6c", 0, 0, 0.3979], ["Zr", "3b", 0, 0, 0.5], ["Ti", "6c", 0, 0, 0.0983], ["Ti", "6c", 0, 0, 0.3004], ["O", "9e", 0.5, 0, 0], ["O", "18h", 0.1617, 0.8383, 0.1312], ["O", "18h", 0.1658, 0.8342, 0.7321]], "relaxed_in": "r²SCAN", "before_relaxation": {"source": "a calculated one from the Materials Project", "space_group": "R-3m", "cell": {"a": 5.646, "c": 34.656}, "sites": [["Sr", "3a", 0, 0, 0], ["Sr", "6c", 0, 0, 0.2023], ["Sr", "6c", 0, 0, 0.3977], ["Zr", "3b", 0, 0, 0.5], ["Ti", "6c", 0, 0, 0.098], ["Ti", "6c", 0, 0, 0.3005], ["O", "9e", 0.5, 0, 0], ["O", "18h", 0.1614, 0.8386, 0.131], ["O", "18h", 0.166, 0.834, 0.732]]}}, "values": {"formation_energy_eV_per_atom": -3.466, "energy_above_hull_meV_per_atom": 15, "cohesive_energy_eV_per_atom": 6.51, "band_gap_eV": 2.44, "density_g_per_cm3": 5.16, "volume_Å3_per_atom": 12.37, "magnetic_order": "none", "dimensions_of_bonding": 3, "is_polar": false, "nearest_neighbours_Å": {"Ti–O": 1.93, "Zr–O": 2.06, "Sr–O": 2.74}, "neighbours": {"Sr1 and Sr3": "12 O at 2.74 to 2.83 Å [SrO₁₂ cuboctahedron]", "Sr2": "12 O (3 at 2.75, 6 at 2.79 and 3 at 2.91 Å) [SrO₁₂ cuboctahedron]", "Zr": "6 O at 2.06 Å [ZrO₆ octahedron]", "Ti1 and Ti2": "6 O at 1.93 to 1.97 Å [TiO₆ octahedron]", "O1 and O3": "2 Ti at 1.96 to 1.97 Å (180° apart) and 4 Sr at 2.74 to 2.79 Å", "O2": "1 Ti at 1.93 Å, 1 Zr at 2.06 Å (Ti–O–Zr 180°) and 4 Sr (2 at 2.79, 1 at 2.83 and 1 at 2.91 Å)"}, "shortest_distances_of_other_pairs_Å": {"Sr–Ti": 3.34, "Sr–Zr": 3.46, "Sr–Sr": 3.91, "Ti–Ti": 3.93, "Zr–Ti": 3.99}, "lowest_mixture_of_other_formulas": [{"formula": "SrTiO3", "space_group": "I4/mcm", "share_of_atoms": 0.8, "formation_energy_eV_per_atom": -3.454, "structure_is_from": "the Materials Project"}, {"formula": "SrZrO3", "space_group": "Pnma", "share_of_atoms": 0.2, "formation_energy_eV_per_atom": -3.592, "structure_is_from": "the Materials Project"}], "energy_above_that_mixture_meV_per_atom": 15}, "measured": ["Measured on SrTi0.8Zr0.2O3 (alloy, Pm-3m): band gap 3.19 eV (nanostructure, UV-visible absorption onset)."], "notes_on_the_results": {"notes": ["Through its 12 O, Sr1 shares faces with 6 Sr and 8 Ti, and corners with 12 Sr. Through its 12 O, Sr2 shares faces with 6 Sr, 3 Zr and 5 Ti, and corners with 12 Sr. Through its 12 O, Sr3 shares faces with 6 Sr, 1 Zr and 7 Ti, and corners with 12 Sr. Through its 6 O, Zr shares faces with 8 Sr, and corners with 6 Ti. Through its 6 O, Ti1 shares faces with 8 Sr, and corners with 3 Zr and 3 Ti (Ti–O–Ti 180°). Through its 6 O, Ti2 shares faces with 8 Sr, and corners with 6 Ti (Ti–O–Ti 180°).", "The formation energy is relative to fcc Sr (ferromagnetic in r²SCAN, unlike the real metal; the moments lower that metal by about 8 meV per Sr atom), ω-Zr (lower in r²SCAN than its usual form), ω-Ti (lower in r²SCAN than its usual form) and O₂ molecules.", "Only estimates put some other structures of this formula higher, so one may still be lower. They rest partly on a stored DFT result in the DFT code's r²SCAN+rVV10, shifted by a fit to the scale of the DFT code's r²SCAN, and partly on a structure that a learned potential relaxed, and DFT didn't. The nearest are in space groups Cmmm and P4/mmm, and are estimated to lie about 5 and 10 meV per atom higher.", "No moments survive from a start with parallel spins.", "Whether the band gap is direct is left open, since the calculated cell is nearly 5 copies of a smaller one, whose bands it folds together."]}, "run_times": {"relaxation_and_ground_state": ["The learned potential PET-MAD, first guess at the structure, which DFT may not use (25 atoms): 12 s on 4 vCPUs (AMD EPYC).", "r²SCAN single point (25 atoms, 32 k-points, spin-polarised): 22 s on 4 vCPUs (AMD EPYC).", "r²SCAN single point (25 atoms, 196 k-points): 9 s on 16 vCPUs (AMD EPYC).", "r²SCAN relaxation (25 atoms, 32 k-points, 5 steps): 18 s on 4 vCPUs (AMD EPYC).", "r²SCAN single point with band energies, 3 runs (25 atoms, 32 k-points): from 9 s (bands at 31 k-points) to 11 s (bands at 46 k-points) on 16 vCPUs (AMD EPYC), summing to 29 s.", "r²SCAN single point with band energies (25 atoms, 32 k-points, bands at 5 k-points): 12 s on 4 vCPUs (AMD EPYC).", "Together these used 14 vCPU-minutes."]}}